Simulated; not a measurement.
{"formula": "LaAgSi", "space_group": "P-6m2", "property": "band gap", "method": {"name": "HSE06, without phonons or spin–orbit coupling", "program": "dft", "known_error": "In our tests HSE06 closed several narrow gaps, of up to 0.3 eV, and an optical one of 0.75 eV. A zero can also be false where the real crystal has a lower symmetry."}, "caution": "The crystal's structure or ground state is in some doubt; see the notes after the results.", "values": {"band_gap_eV": 0.0}, "structure": {"cell": {"a": 4.398, "c": 4.262}, "sites": [["La", "1a", 0, 0, 0], ["Ag", "1d", "1/3", "2/3", 0.5], ["Si", "1f", "2/3", "1/3", 0.5]], "relaxed_in": "r²SCAN", "starting_structure": "a calculated one from the Materials Project"}, "ground_state": {"method": "r²SCAN", "program": "dft", "energy_above_hull_meV_per_atom": 42, "band_gap_eV": 0.0, "magnetic_order": "none"}, "notes_on_the_results": {"notes": ["The remaining notes are on the crystal's structure and ground state.", "The crystal lies 42 meV per atom above another structure of this formula, one built by analogy with a form of NdAgSi, in space group P6_3/mmc."]}, "run_times": {"this_property": ["HSE06 single point with band energies (3 atoms, 252 k-points, bands at 5 k-points): 11 s on 16 vCPUs (Intel Xeon)."]}}